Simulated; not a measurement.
{"formula": "Mg4IrPdIn2", "space_group": "P-6m2", "property": "Bader charges", "method": {"name": "r²SCAN, with Bader's analysis of the density", "program": "our DFT code", "known_error": "In our tests on over 100 crystals, our DFT code's and VASP's mean charges of an element differed by 0.01 e in the median, and by about 0.3 e at most, in perchlorates, where our DFT code's match a calculation with all the electrons."}, "notes": ["Sites are numbered by element in the order of the structure's list, and are given only where an element's atoms differ by 0.05 e or more.", "A Bader charge is not an oxidation state: in a salt it's usually smaller, and in an alloy it also counts how the atoms share the space.", "Our own script averages the atoms' charges, and gives any maximum of the density on a bond between two like atoms of a non-metal or metalloid to those atoms.", "Electrons between the atoms, as in an electride, count as an atom's unless the density has a maximum there.", "The values leave out spin–orbit coupling."], "structure": {"cell": {"a": 4.628, "c": 8.423}, "sites": [["Mg", "2g", 0, 0, 0.3227], ["Mg", "2h", "1/3", "2/3", 0.1678], ["Ir", "1a", 0, 0, 0], ["Pd", "1d", "1/3", "2/3", 0.5], ["In", "1e", "2/3", "1/3", 0], ["In", "1f", "2/3", "1/3", 0.5]], "relaxed_in": "r²SCAN", "starting_structure": "a calculated one from the Open Quantum Materials Database"}, "values": {"mean_charges_e": {"Mg": 1.5, "Ir": -3.24, "Pd": -2.4, "In": -0.18}, "charges_of_unlike_sites_e": {"In1": 0.0, "In2": -0.36}, "mean_basin_volumes_Å3": {"Mg": 7.1, "Ir": 41.0, "Pd": 35.4, "In": 25.8}}, "ground_state": {"method": "r²SCAN", "program": "our DFT code", "energy_above_hull_meV_per_atom": 3, "magnetic_order": "none"}, "run_times": {"this_property": ["Our DFT code, r²SCAN single point with Bader charges (8 atoms, 726 k-points): 25 s on 4 vCPUs (AMD EPYC)."]}}